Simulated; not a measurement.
{"material": "amorphous C₆₃Si₁₆H₁₄N₇ at 2.438 g/cm³", "nominal_atomic_percent": {"C": 63.0, "H": 14.0, "N": 7.0, "Si": 16.0}, "how_its_cells_were_made": "Learned potentials (NEPs) cooled 6 melts of about 112 atoms (starting temperature 3900 to 4000 K) at 8.8 to 35 K/ps, at the stated density. Of several coolings of each, the amorphous one of lowest energy was annealed by the learned potential PET-MAD. The amorphous ones were 4 from NEP89. VASP, in r²SCAN+rVV10 without spin, then relaxed each glass's atoms at 0 K. Springs hindered gas molecules from forming while it was hot. The density is an input. So fast a quench leaves far more dangling bonds than a real film has, and the composition may really crystallise or unmix.", "cells": 4, "density": {"method": "It's an input.", "g_per_cm3": 2.44}, "pressure": {"method": "The static pressure at that density, in r²SCAN+rVV10 by our DFT code.", "known_error": "It was within 1.5 GPa of VASP's in 19 films. It depends on the quench, and isn't a prediction of a deposited film's stress.", "gpa": 3.0}, "thermal_conductivity": {"method": "Calculated by the harmonic theory of Allen and Feldman, in r²SCAN+rVV10 without spin, by our plane-wave PAW DFT code. That relaxed each cell's atoms again at its volume, to 0.003 eV/Å, and found its force constants by perturbation theory, at 500 eV and the k-point (¼, ¼, ¼). They were interpolated to 4×4×4 wavevectors. The long-ranged forces of the Born charges are left out in every cell, where the filled and empty levels at that k-point, which may be a defect's, lie within 0.5 eV, and the levels there are smeared by 0.05 eV. A mode's diffusivity sums its couplings to the others by the heat flux, and we gave that sum's delta function a Gaussian's standard deviation of 2.2 to 2.3 meV, which is four spacings of the lower half of the modes. The modes have Bose–Einstein statistics, and the structure is frozen at every temperature. Anharmonicity, the long free paths of sound waves, any electrons' heat and a film's interfaces are left out.", "known_error": "It failed its check, and can read far too low. For 17 films of silicon nitride, silicon and carbon at room temperature, it gave a median 0.7 of the measured value, and 0.4 to 1.0 for eight in ten. It told them apart no better than one constant does. Hydrogenated silicon came out at a third of the measured value, and a bulk diamond-like carbon at under a tenth. Three carbon films read 0.8 to 1.5 at room temperature, and 0.4 to 0.9 at 100 K.", "numerical_tests": "In tests on ten networks' cells, more k-points moved the value at 300 K by 1% or less, and the Born charges' forces by up to 3%. Twice the atoms raised silicon's by 11%. VASP's force constants, with our own sum, agreed within about 1% in one cell.", "cautions": ["Some of these results are doubtful; see the notes after them."], "at_300_k_w_per_m_k": 1.28, "its_standard_error_over_the_cells": 0.08, "by_cell_at_300_k_w_per_m_k": {"1": 1.5, "2": 1.16, "3": 1.17, "4": 1.31}, "thermal_diffusivity_at_300_k_mm2_per_s": 0.672, "by_temperature_w_per_m_k": {"100 K": 0.429, "150 K": 0.711, "200 K": 0.947, "250 K": 1.14, "300 K": 1.28, "400 K": 1.49, "500 K": 1.63, "600 K": 1.71}, "notes_on_the_results": {"cautions": ["In every cell, halving or doubling the Gaussian changes the value at 100 K by 12 to 18%."]}}, "minimum_thermal_conductivity": {"method": "Cahill and Pohl's formula, for comparison, with the speeds of sound from Voigt's averages of VASP's r²SCAN+rVV10 elastic constants. For those a learned potential proposed how the ions follow a strain.", "known_error": "For 17 films, the value at 300 K was a median 0.75 of the measured one, and 0.55 to 1.5 for eight in ten. It told them apart no better than one constant does.", "longitudinal_and_transverse_speeds_km_per_s": [10.6, 6.06], "at_300_k_w_per_m_k": 1.7, "at_high_temperature_w_per_m_k": 2.9}, "thermodynamics": {"method": "Our harmonic sums over the same r²SCAN+rVV10 modes of our DFT code, at constant volume.", "known_error": "They weren't checked against measurements. They leave out anharmonicity, expansion, the glass transition and the configurational entropy.", "heat_capacity_j_per_g_k": {"100 K": 0.163, "150 K": 0.322, "200 K": 0.485, "250 K": 0.64, "300 K": 0.783, "400 K": 1.02, "500 K": 1.2, "600 K": 1.34}, "vibrational_entropy_at_300_k_j_per_k_and_mole_of_atoms": 7.12, "zero_point_energy_mev_per_atom": 163.0}, "vibrations": {"method": "Our sums over the same harmonic r²SCAN+rVV10 modes and Allen–Feldman diffusivities of our DFT code, with the cells pooled. A participation ratio is 1 where all atoms share a mode's energy equally.", "known_error": "They weren't checked against measurements. In four cells of various glasses, VASP's wavenumbers agreed within about 5 cm⁻¹ (root mean square). So small a cell describes the lowest band poorly, and overstates a localised mode's participation ratio.", "columns": ["per cent of the modes", "their mean diffusivity in mm²/s", "per cent of the conductivity at 300 K", "their mean participation ratio at Γ"], "by_wavenumber_per_cm": {"0 to 200": [5.1, 1.388, 24.6, 0.35], "200 to 400": [15.9, 0.815, 39.1, 0.35], "400 to 600": [15.9, 0.581, 21.3, 0.41], "600 to 800": [16.5, 0.401, 10.3, 0.34], "800 to 1000": [13.9, 0.27, 3.5, 0.21], "1000 to 1200": [9.3, 0.172, 0.9, 0.16], "1200 to 1400": [10.4, 0.103, 0.3, 0.14], "1400 to 1600": [7.2, 0.063, 0.1, 0.11], "1600 to 1800": [1.1, 0.014, 0.0, 0.06], "1800 to 2000": [0.1, 0.0, 0.0, 0.01], "2000 to 2200": [0.1, 0.0, 0.0, 0.01], "2200 to 2400": [0.3, 0.0, 0.0, 0.01], "2400 to 2600": [0.1, 0.0, 0.0, 0.01], "2600 to 2800": [0.1, 0.0, 0.0, 0.01], "2800 to 3000": [0.9, 0.002, 0.0, 0.01], "3000 to 3200": [2.5, 0.001, 0.0, 0.01], "3200 to 3400": [0.5, 0.0, 0.0, 0.01], "3400 to 3600": [0.1, 0.0, 0.0, 0.01]}}, "notes_on_the_results": {"remarks": ["2 of the 6 melts ended with crystallites or stacked layers, and are left out."]}, "run_times": ["r²SCAN+rVV10 relaxation, perturbation theory and Allen–Feldman sums in our DFT code, 4 runs (109 to 113 atoms): 457 to 549 s each on 16 vCPUs (AMD EPYC)."]}